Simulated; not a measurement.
{"formula": "Sr2Ir4InSn3", "space_group": "P-4m2", "property": "Mössbauer parameters", "of": {"nucleus": "119Sn"}, "method": {"name": "r²SCAN", "program": "dft", "known_error": "In our tests its isomer shifts missed 27 measured ones by 0.12 mm/s on average, and its splittings were typically a quarter off, and too large for tin(II)."}, "notes": ["The parameters are for atoms at rest. Velocities are for the γ ray of 23.87 keV. The splitting has the sign of eQVzz, for the excited level's tabulated quadrupole moment Q of −132 mb (Stone, IAEA, INDC(NDS)-0833, 2021). A site's number counts its element's sites in the structure's order.", "The isomer shift is against CaSnO₃ or SnO₂, from the density at the nucleus by a straight line that is fitted to the measured shifts of 27 sites. How well it ranks similar crystals hasn't been tested.", "Spin–orbit coupling is left out, which can move the gradients at and beside Ir, In and Sn. In our tests it moved some heavy elements' by next to nothing, and Bi's in Bi₂Se₃ by over half."], "structure": {"cell": {"a": 4.483, "c": 11.048}, "sites": [["Sr", "2g", 0, 0.5, 0.2444], ["Ir", "1a", 0, 0, 0], ["Ir", "1b", 0.5, 0.5, 0], ["Ir", "2g", 0, 0.5, 0.6347], ["In", "1c", 0.5, 0.5, 0.5], ["Sn", "1d", 0, 0, 0.5], ["Sn", "2g", 0, 0.5, 0.8733]], "relaxed_in": "r²SCAN", "starting_structure": "a calculated one from the Alexandria database"}, "values": {"sites": {"Sn1": {"isomer_shift_mm_per_s": 1.65, "quadrupole_splitting_mm_per_s": 0.56, "Vzz_1e21_V_per_m2": -6.71, "asymmetry": 0, "Vzz_axis": "along c"}, "Sn2": {"isomer_shift_mm_per_s": 1.53, "quadrupole_splitting_mm_per_s": 0.62, "Vzz_1e21_V_per_m2": -7.42, "asymmetry": 0.02, "Vzz_axis": "along c (towards a neighbouring Ir)"}}, "mean_isomer_shift_mm_per_s": 1.57}, "ground_state": {"method": "r²SCAN", "program": "dft", "energy_above_hull_meV_per_atom": 0, "magnetic_order": "none"}, "notes_on_the_results": {"notes": ["By Löwdin's projections, Sn1's valence shell holds 1.28 s and 2.58 p electrons, of which the p orbital along the axis of Vzz holds 0.94 electrons, and the two across it 0.82 each on average; Sn2's valence shell holds 1.31 s and 2.80 p electrons, of which the p orbital along the axis of Vzz holds 0.96 electrons, and the two across it 0.92 each on average. These counts move charge from anions to cations, so they compare only between sites with like neighbours, and to about 0.03 electron. In our tests an imbalance of under 0.2 electron followed the gradient poorly. In a few test crystals an s electron was worth about +3.6 mm/s of shift, and a p electron −0.4."]}, "run_times": {"this_property": ["r²SCAN single point with electric field gradients (10 atoms, 1,690 k-points): 23 s on 16 vCPUs (AMD EPYC).", "r²SCAN single point with electric field gradients (10 atoms, 784 k-points): 59 s on 4 vCPUs (AMD EPYC).", "r²SCAN single point (10 atoms, 384 k-points): 43 s on 4 vCPUs (AMD EPYC).", "Together these used 13 vCPU-minutes."]}}